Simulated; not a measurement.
{"film": "amorphous AlN", "gas": "Ar", "method": "Plane-wave PAW DFT in VASP 6.6.1, at Γ, in fixed periodic cells with one neutral molecule or atom of the gas. The learned potential PET-MAD-S 1.6, with D3, proposed the sites and paths, and chose the optimiser's steps. Any structure here was then relaxed on r²SCAN+rVV10's own forces, with a cutoff of 400 eV and VASP's standard PAW datasets for most non-metals. Those settings also gave the vibrations, and leave multiple bonds such as N₂'s about 1% too long. Energies are single points at those structures, with more accurate datasets and a cutoff of 600 eV, in r²SCAN+rVV10, rev-vdW-DF2, PBE0-D3(BJ) and r²SCAN. The last lacks long-range dispersion, and any of them may prefer another site or path than the first's. Spin is assumed to be absent. Energies have no zero-point or thermal term, unless they say so.", "cells": "The film is modelled by 6 periodic cells, with no surface, which were chosen from 12 for a low energy and a wide gap. First the learned potential PET-MAD-S 1.6 quenched them from the melt at a median of about 100 K/ps, with springs to keep hot anions from pairing. r²SCAN, in an earlier build of our DFT code, then aged each by keeping whichever of over 100 local disturbances lowered it, and r²SCAN+rVV10 relaxed it to zero stress. This case tried 5 of them, with their atoms relaxed again in VASP.", "check_against_measurements": "This case has no verdict of its own. r²SCAN+rVV10's medians, with zero-point energy, were compared with measurements by marks that were set beforehand. Plain, melt-quenched amorphous SiO₂ passes, against silica glass. For He, Ne, H₂, O₂, Ar and N₂ the barriers to diffusion are off by 0.11 eV (14%) on average, and the permeabilities, at 200 to 1,000 °C, by a factor of 5. With Kr too, the permeabilities' activation energies are off by 0.16 eV (19%). Ar's barriers are too high, and O₂'s and N₂'s too low. SiO₂ of ordinary density that was built by bond switching is too open: its permeabilities are about 30 times too high, and their activation energies just miss their mark of 25%. A looser set of four barriers to diffusion, whose real films may differ from these cells, is off by 44%, and misses its mark of 35%. He's in amorphous ZrSiO₄ is within 1%, and water's is too low by under 10% in SiO₂ and by about a quarter in porous SiCOH, but H₂'s in hydrogenated carbon is six times too high. Against membranes that probably have pores or defects, with no mark, the activation energies of He and H₂ in SiC:H are six to eight times too high, and in the most methylated SiCOH, He's is about 20% too high and CO₂'s a third of the measured one. So a deposited film may pass a gas far more easily than these cells do.", "known_errors": "These are of the barrier to permeation in r²SCAN+rVV10, with percentages of the values' mean size. A case's cells scatter by 0.42 eV (37%) on average, as a standard deviation, so a median of five is itself rough. In cells of 22 films, nearly all of light elements, eight k-points or single points in a second code (our DFT code) each moved it by under 0.01 eV (under 1%) on average. Relaxing at the final settings moved it by 0.02 eV (1%), mostly through one cell that fell by a fifth. In the learned potential, eight copies of the cell with one molecule lowered it by 0.04 eV (3%) on average, and by up to 0.12 eV, in the 20 that converged. A harder search from another seed gave the same value, to 0.03 eV, in 24 of 28 cells, a lower one in two, a higher one in one, and no path in one. ", "film_alone": {"atoms_in_a_cell": {"Al": 54, "N": 54}, "density_g_per_cm3": 3.12, "median_gap_at_Γ_eV": {"r²SCAN+rVV10": 2.69, "rev-vdW-DF2": 2.27, "PBE0-D3(BJ)": 4.21, "r²SCAN": 2.74}}, "definitions": "A cell's path is the lowest that was found on which the gas can go on without end, in any one direction, through the periodic film. A window is a narrow place between two voids, and a top is a maximum of the energy along a path. The barrier to permeation is the highest top's energy minus the free gas's, and is negative where the whole path lies below that. The barrier to diffusion is that top's energy minus the cell's lowest site's, for a gas that has come to equilibrium among the sites. The gas has to stay whole, with no new covalent bond, though it may bind to a metal's ion, and H₂O, NH₃, HF and H₂ to any cation. Nothing here includes pinholes, cracks, grain boundaries, pores wider than a cell or transport after a reaction, any of which can carry far more in a real film. The potential searched the windows, dropping any hop in which the gas reacts, and it alone shows that a path joins up. DFT converged those of its tops that could be the highest, and their rivals, and then relaxed to both sides of the highest. A ring is a loop of the film's bonds at that top. The gas is followed in straight lines from the top to the minima on both sides, and may cross the smallest ring well before or after the top, which counts only if that ring is still whole. A larger ring is also named if one was found around the gas at the top. A top's lowest vibration is taken for the one along the path, and is left out. The gas's vibrations are harmonic, with the film held. One whose force constant is negative or under 0.05 eV/Å² is listed as soft, and is raised to that wherever it's used. The film's strain energy is that of its atoms as they stand, with the gas taken away, minus the relaxed film's. Two of the film's atoms count as bonded up to 0.33 Å beyond their covalent radii's sum, but not a metal to a metal, Si or Ge, nor two cations that only share an edge. A bond is listed as broken or made only if their distance also changes by more than 0.5 Å.", "cells_with_a_value": 5, "doubts": ["Some of these results are doubtful; see the notes after them."], "median_barrier_to_permeation_eV": {"r²SCAN+rVV10": 7.37, "rev-vdW-DF2": 7.36, "PBE0-D3(BJ)": 7.03, "r²SCAN": 7.6}, "methods_with_dispersion_agree_on_that": {"on_the_sign": true, "spread_eV": 0.34, "as_a_percent_of_r²SCAN+rVV10's": 5}, "median_barrier_to_diffusion_eV": {"r²SCAN+rVV10": 4.97, "rev-vdW-DF2": 4.84, "PBE0-D3(BJ)": 4.87, "r²SCAN": 4.94}, "r²SCAN+rVV10's_medians_with_the_gas's_zero-point_energy_eV": {"permeation": 7.41, "diffusion": 4.97}, "rough_permeability": {"about": "By transition-state theory at each cell's highest top alone: (kT/h) × (q_top/q_gas) × exp(−E/kT) × L²/(3V) ÷ RT. E is the barrier to permeation with no zero-point energy, L the path's repeat and V the cell's volume. q_top is the partition function of the gas's vibrations there, less the lowest, and q_gas the free ideal gas's in a unit volume, both from the bottoms of their wells. Every method takes r²SCAN+rVV10's vibrations. For a dilute gas, the flux through a film is this times the difference in pressure, divided by the thickness. It leaves out other paths and tops, tunnelling, the film's own motion and any change in the film on heating. It's therefore uncertain by a power of ten at best, and by many where the barrier is high, the film is cold or the cells differ.", "median_log10_of_mol_per_m_s_Pa": {"25 °C": {"r²SCAN+rVV10": -139.5, "rev-vdW-DF2": -139.4, "PBE0-D3(BJ)": -133.8, "r²SCAN": -143.3}, "200 °C": {"r²SCAN+rVV10": -93.2, "rev-vdW-DF2": -93.2, "PBE0-D3(BJ)": -89.7, "r²SCAN": -95.6}, "400 °C": {"r²SCAN+rVV10": -69.8, "rev-vdW-DF2": -69.8, "PBE0-D3(BJ)": -67.3, "r²SCAN": -71.5}}, "r²SCAN+rVV10's_in_each_cell": {"25 °C": [-152.0, -126.5, -139.5, -141.2, -135.5], "200 °C": [-101.0, -85.1, -93.2, -94.4, -90.8], "400 °C": [-75.2, -64.1, -69.8, -70.6, -68.1]}}, "by_cell": {"cell 1": {"search": "The potential tried 70 windows and relaxed 208 hops among 63 sites, in 65,081 force calls. The path repeats after 15.0 Å. DFT was run at 1 of its 12 tops, and at 6 of rival paths.", "highest_top": {"energy_above_the_free_gas_eV": {"r²SCAN+rVV10": 8.13, "rev-vdW-DF2": 8.24, "PBE0-D3(BJ)": 7.8, "r²SCAN": 8.37}, "r²SCAN+rVV10": {"it_is": "a converged saddle", "zero-point_energy_above_the_free_gas's_eV": 0.04, "gas's_wavenumbers_per_cm": [190, 390], "nearest_contacts_Å": "Ar···Al 2.21, Ar···Al 2.35, Ar···N 2.46, Ar···Al 2.57, Ar···N 2.62, Ar···Al 2.63", "gas's_Bader_charge": -0.2, "from_its_centre_to_the_untouched_film's_nearest_atom_Å": 1.44, "film's_largest_move_Å": "N 1.59", "film's_strain_energy_eV": 5.05, "film's_bonds_changed": {"broken": {"Al–N": 2}, "made": {"Al–N": 1}}, "film's_atoms_within_4_Å_of_that_centre": "Al 0.04 -2.14 -0.56; Al -1.29 1.29 1.49; N 0.33 1.93 1.50; Al -0.64 0.98 -2.29; N -1.09 -1.56 -1.81; Al 1.26 2.31 -0.12; N 1.54 -1.72 -1.50; N -0.21 -2.60 1.14; N -1.92 -0.22 2.23; N 2.65 1.30 -0.59; N 0.16 2.56 -1.60; Al 2.71 -0.22 -1.58; N 2.17 -0.45 2.23; Al 1.24 0.95 2.78; Al 3.22 0.23 0.96; N -2.74 1.90 0.63; Al 0.34 -1.72 -2.96; Al -1.25 -1.92 2.58; N 0.39 0.08 -3.53; N -2.36 1.65 -2.43; Al -3.57 0.43 1.45; N 3.84 -1.03 -0.28"}}, "barrier_to_diffusion_eV": {"r²SCAN+rVV10": 5.16, "rev-vdW-DF2": 4.84, "PBE0-D3(BJ)": 5.1, "r²SCAN": 5.18}, "the_step_across_that_top_in_r²SCAN+rVV10": {"gas's_move_Å": 4.5, "film's_largest_move_Å": 2.6, "smallest_ring_found_that_the_gas_passes_through": "Al₅N₅", "top_above_the_minima_on_its_two_sides,_at_the_relaxations'_settings_eV": [2.9, 2.39]}}, "cell 2": {"search": "The potential tried 71 windows and relaxed 182 hops among 76 sites, in 70,245 force calls. The path repeats after 10.5 Å. DFT was run at 2 of its 9 tops, and at 1 of rival paths.", "highest_top": {"energy_above_the_free_gas_eV": {"r²SCAN+rVV10": 6.6, "rev-vdW-DF2": 6.56, "PBE0-D3(BJ)": 6.36, "r²SCAN": 6.88}, "r²SCAN+rVV10": {"it_is": "a converged saddle", "zero-point_energy_above_the_free_gas's_eV": 0.04, "gas's_wavenumbers_per_cm": [250, 380], "nearest_contacts_Å": "Ar···Al 2.11, Ar···Al 2.43, Ar···N 2.53, Ar···N 2.59, Ar···Al 2.61, Ar···Al 2.61", "gas's_Bader_charge": -0.21, "from_its_centre_to_the_untouched_film's_nearest_atom_Å": 1.41, "film's_largest_move_Å": "N 1.11", "film's_strain_energy_eV": 3.23, "film's_bonds_changed": {"broken": {"Al–N": 2}, "made": {"Al–N": 4}}, "film's_atoms_within_4_Å_of_that_centre": "Al -1.61 -0.51 -1.27; Al 2.05 -1.26 0.31; N 1.82 0.04 1.75; N 2.35 -0.07 -1.09; Al 0.20 0.77 2.49; Al -1.22 2.25 -0.50; N -0.72 2.20 1.32; N -2.60 -0.92 0.12; N 0.75 -2.73 0.00; N -2.15 1.14 -1.65; Al 1.73 1.55 -2.06; N 0.11 2.57 -1.82; Al 2.81 1.37 0.51; N -1.12 -1.86 -2.31; Al -0.89 -2.96 0.92; N -1.39 -0.25 2.97; Al -2.95 -0.34 1.83; Al 0.33 -2.98 -1.96; Al 2.55 -0.89 -2.75; Al 0.53 3.59 1.48"}}, "barrier_to_diffusion_eV": {"r²SCAN+rVV10": 4.97, "rev-vdW-DF2": 4.86, "PBE0-D3(BJ)": 4.87, "r²SCAN": 4.94}, "the_step_across_that_top_in_r²SCAN+rVV10": {"gas's_move_Å": 0.8, "film's_largest_move_Å": 1.5, "top_above_the_minima_on_its_two_sides,_at_the_relaxations'_settings_eV": [1.77, 2.35]}}, "cell 3": {"search": "The potential tried 70 windows and relaxed 156 hops among 71 sites, in 75,631 force calls. The path repeats after 10.4 Å. DFT was run at 7 of its 14 tops, and at 6 of rival paths.", "highest_top": {"energy_above_the_free_gas_eV": {"r²SCAN+rVV10": 7.37, "rev-vdW-DF2": 7.56, "PBE0-D3(BJ)": 7.03, "r²SCAN": 7.6}, "r²SCAN+rVV10": {"it_is": "a converged saddle", "zero-point_energy_above_the_free_gas's_eV": 0.04, "gas's_wavenumbers_per_cm": [220, 400], "nearest_contacts_Å": "Ar···Al 2.21, Ar···Al 2.37, Ar···N 2.42, Ar···N 2.44, Ar···Al 2.46, Ar···N 2.53", "gas's_Bader_charge": -0.19, "from_its_centre_to_the_untouched_film's_nearest_atom_Å": 1.34, "film's_largest_move_Å": "Al 1.19", "film's_strain_energy_eV": 3.52, "film's_bonds_changed": {"broken": {"Al–N": 2}}, "film's_atoms_within_4_Å_of_that_centre": "Al 2.08 0.71 0.22; Al -1.85 -0.90 -1.18; N 1.24 1.02 1.81; N -1.33 0.66 -1.94; Al -1.18 -0.16 2.16; N -2.32 -0.67 0.76; N 2.50 -0.87 -0.74; N -0.50 -2.37 -1.35; Al 1.23 -1.82 -1.82; N 2.22 2.31 -0.60; Al 0.19 2.31 2.31; Al 2.56 -1.94 0.79; N -1.43 1.54 2.73; N 1.21 -3.20 1.18; Al -0.51 1.61 -3.21; Al -2.46 2.00 -1.78; N -0.82 -1.48 3.31; Al -0.07 -3.79 -0.15; N 1.60 -0.85 -3.38; N 3.10 -0.83 2.21; Al -3.87 0.41 0.80; Al 2.62 0.89 2.88"}}, "barrier_to_diffusion_eV": {"r²SCAN+rVV10": 5.17, "rev-vdW-DF2": 5.4, "PBE0-D3(BJ)": 5.02, "r²SCAN": 5.09}, "the_step_across_that_top_in_r²SCAN+rVV10": {"gas's_move_Å": 3.4, "film's_largest_move_Å": 0.9, "smallest_ring_found_that_the_gas_passes_through": "Al₅N₅", "top_above_the_minima_on_its_two_sides,_at_the_relaxations'_settings_eV": [1.95, 1.74]}}, "cell 4": {"search": "The potential tried 71 windows and relaxed 132 hops among 71 sites, in 50,549 force calls. The path repeats after 10.6 Å. DFT was run at 2 of its 7 tops, and at 5 of rival paths.", "highest_top": {"energy_above_the_free_gas_eV": {"r²SCAN+rVV10": 7.47, "rev-vdW-DF2": 7.36, "PBE0-D3(BJ)": 7.16, "r²SCAN": 7.75}, "r²SCAN+rVV10": {"it_is": "a converged saddle", "zero-point_energy_above_the_free_gas's_eV": 0.04, "gas's_wavenumbers_per_cm": [280, 370], "nearest_contacts_Å": "Ar···N 2.36, Ar···N 2.48, Ar···N 2.49, Ar···Al 2.52, Ar···Al 2.56, Ar···Al 2.60", "gas's_Bader_charge": -0.22, "from_its_centre_to_the_untouched_film's_nearest_atom_Å": 1.68, "film's_largest_move_Å": "Al 1.42", "film's_strain_energy_eV": 2.84, "part_of_that_which_stays_once_the_film_is_relaxed_without_the_gas_eV": 0.04, "film's_bonds_changed": {"broken": {"Al–N": 3}, "made": {"Al–N": 2}}, "film's_atoms_within_4_Å_of_that_centre": "N 1.49 -1.45 -1.13; N -2.40 0.25 0.59; N -0.26 2.34 -0.81; Al -0.18 -2.43 0.66; Al -1.62 1.95 0.33; Al 1.44 2.16 -0.21; Al -1.50 0.03 2.15; Al -2.32 -0.99 -0.79; N -0.04 -1.38 2.27; N 2.29 0.91 1.07; Al 2.71 -0.21 -0.51; Al 0.31 -1.35 -2.52; Al 1.68 -0.39 2.35; N -1.43 -0.86 -2.42; N -1.01 1.93 2.11; N -1.85 -2.58 0.01; N 2.71 1.51 -1.56; Al 1.58 1.43 -3.13; N 1.40 -0.29 -3.54; Al 0.31 3.20 2.12; Al 1.60 -3.21 -1.47; N 1.11 -3.73 0.29; Al -2.69 0.46 -2.85"}}, "barrier_to_diffusion_eV": {"r²SCAN+rVV10": 4.12, "rev-vdW-DF2": 4.03, "PBE0-D3(BJ)": 4.03, "r²SCAN": 4.1}, "the_step_across_that_top_in_r²SCAN+rVV10": {"gas's_move_Å": 2.0, "film's_largest_move_Å": 1.2, "smallest_ring_found_that_the_gas_passes_through": "Al₅N₅", "larger_ring_found_around_the_gas_at_the_top": "Al₆N₆", "top_above_the_minima_on_its_two_sides,_at_the_relaxations'_settings_eV": [1.18, 1.1]}}, "cell 5": {"search": "The potential tried 71 windows and relaxed 153 hops among 67 sites, in 54,721 force calls. The path repeats after 10.5 Å. DFT was run at 3 of its 7 tops, and at 7 of rival paths.", "highest_top": {"energy_above_the_free_gas_eV": {"r²SCAN+rVV10": 7.13, "rev-vdW-DF2": 7.28, "PBE0-D3(BJ)": 6.85, "r²SCAN": 7.38}, "r²SCAN+rVV10": {"it_is": "a converged saddle", "zero-point_energy_above_the_free_gas's_eV": 0.04, "gas's_wavenumbers_per_cm": [280, 400], "nearest_contacts_Å": "Ar···Al 2.25, Ar···Al 2.32, Ar···N 2.40, Ar···N 2.44, Ar···Al 2.44, Ar···N 2.57", "gas's_Bader_charge": -0.22, "from_its_centre_to_the_untouched_film's_nearest_atom_Å": 1.91, "film's_largest_move_Å": "Al 0.88", "film's_strain_energy_eV": 2.83, "part_of_that_which_stays_once_the_film_is_relaxed_without_the_gas_eV": 0.05, "film's_bonds_changed": {"broken": {"Al–N": 4}, "made": {"Al–N": 3}}, "film's_atoms_within_4_Å_of_that_centre": "Al 0.15 2.00 1.03; Al -0.05 -0.29 -2.31; N 0.54 2.20 -0.79; N -0.09 -2.01 -1.38; Al -1.49 -1.93 -0.05; N 0.90 0.77 2.29; N -0.71 -1.76 1.74; N -2.62 -0.47 -0.45; Al 2.47 0.46 1.29; Al 1.52 -2.43 0.02; N 2.42 -1.44 1.39; Al 1.03 -1.27 2.78; N -1.62 2.51 1.45; Al -2.75 0.85 -1.84; N -1.52 0.41 -3.17; Al -0.74 3.16 -1.54; Al 2.25 2.67 -0.99; N 3.35 1.45 -0.12; N 1.40 0.07 -3.40; Al -1.67 -1.05 3.21; Al -3.66 0.03 1.07; N -2.48 2.61 -1.41; N 2.83 -2.31 -1.40"}}, "barrier_to_diffusion_eV": {"r²SCAN+rVV10": 4.39, "rev-vdW-DF2": 4.51, "PBE0-D3(BJ)": 4.31, "r²SCAN": 4.35}, "the_step_across_that_top_in_r²SCAN+rVV10": {"gas's_move_Å": 4.8, "film's_largest_move_Å": 0.4, "smallest_ring_found_that_the_gas_passes_through": "Al₅N₅", "larger_ring_found_around_the_gas_at_the_top": "Al₆N₆", "top_above_the_minima_on_its_two_sides,_at_the_relaxations'_settings_eV": [3.2, 0.66]}}}, "notes_on_the_results": {"doubts": ["The search in cell 1 stopped at its limit, so a lower path is more likely to have been missed there.", "In cell 2, r²SCAN+rVV10 confirmed no saddle at 1 of the path's tops, and slid well aside and below the proposal there, so the value may be too low.", "The search in cell 2 stopped at its limit, so a lower path is more likely to have been missed there.", "The search in cell 3 stopped at its limit, so a lower path is more likely to have been missed there.", "The search in cell 4 stopped at its limit, so a lower path is more likely to have been missed there.", "The search in cell 5 stopped at its limit, so a lower path is more likely to have been missed there.", "At cell 5's lowest site, the film has settled 0.21 eV below its first form, even with the gas taken out, so that energy counts from the settled film."]}, "run_times": ["r²SCAN+rVV10 relaxation and vibrations of the free gas, in VASP (1 atoms): 98 s on 16 vCPUs (Intel Xeon).", "single points in r²SCAN+rVV10, then rev-vdW-DF2, then r²SCAN, then PBE0-D3(BJ), in VASP, 17 runs (1 to 109 atoms): 177 to 1,348 s each on 16 vCPUs (AMD EPYC, Intel Xeon).", "r²SCAN+rVV10 relaxation of the film alone, in VASP, 14 runs (108 atoms): 91 to 507 s each on 16 vCPUs (AMD EPYC, Intel Xeon).", "the search for sites and paths with the learned potential PET-MAD-S 1.6, 5 runs (109 atoms): 9,532 to 11,264 s each on 16 vCPUs (AMD EPYC).", "r²SCAN+rVV10 relaxation of the gas at a site, in VASP, 10 runs (109 atoms): 119 to 276 s each on 16 vCPUs (AMD EPYC, Intel Xeon).", "r²SCAN+rVV10 search for the saddle at a top, in VASP, 40 runs (109 atoms): 245 to 1,653 s each on 16 vCPUs (AMD EPYC, Intel Xeon).", "r²SCAN+rVV10 relaxations from both sides of the highest top, in VASP, 5 runs (109 atoms): 918 to 1,851 s each on 16 vCPUs (AMD EPYC).", "single points in r²SCAN+rVV10, in VASP, 10 runs (108 atoms): 153 to 415 s each on 16 vCPUs (AMD EPYC, Intel Xeon).", "r²SCAN+rVV10 vibrations of the gas in the held film, in VASP, 10 runs (109 atoms): 227 to 424 s each on 16 vCPUs (AMD EPYC, Intel Xeon)."]}